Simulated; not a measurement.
{"formula": "Cd2SnAs4", "space_group": "Pnma", "property": "Mössbauer parameters", "of": {"nucleus": "119Sn"}, "method": {"name": "r²SCAN+rVV10", "program": "dft", "known_error": "In our tests its isomer shifts missed 27 measured ones by 0.12 mm/s on average, and its splittings were typically a quarter off, and too large for tin(II)."}, "notes": ["The parameters are for atoms at rest. Velocities are for the γ ray of 23.87 keV. The splitting has the sign of eQVzz, for the excited level's tabulated quadrupole moment Q of −132 mb (Stone, IAEA, INDC(NDS)-0833, 2021).", "The isomer shift is against CaSnO₃ or SnO₂, from the density at the nucleus by a straight line that is fitted to the measured shifts of 27 sites. How well it ranks similar crystals hasn't been tested.", "Spin–orbit coupling is left out, which can move the gradients at and beside Sn. In our tests it moved some heavy elements' by next to nothing, and Bi's in Bi₂Se₃ by over half."], "caution": "The crystal's structure or ground state is in some doubt; see the notes after the results.", "values": {"sites": {"Sn": {"isomer_shift_mm_per_s": 1.89, "quadrupole_splitting_mm_per_s": 0.22, "Vzz_1e21_V_per_m2": -2.61, "asymmetry": 0.18, "Vzz_axis": "towards a neighbouring As"}}}, "structure": {"cell": {"a": 7.297, "b": 7.704, "c": 12.842}, "sites": [["Cd", "8d", 0.086, 0.0305, 0.1279], ["Sn", "4c", 0.4211, 0.25, 0.9152], ["As", "4c", 0.0731, 0.25, 0.961], ["As", "4c", 0.1136, 0.25, 0.4092], ["As", "8d", 0.0575, 0.523, 0.681]], "relaxed_in": "r²SCAN+rVV10", "starting_structure": "a guess, made by putting other elements into another crystal's structure, and relaxing or resizing it with learned potentials"}, "ground_state": {"method": "r²SCAN+rVV10", "program": "dft", "energy_above_hull_meV_per_atom": 15, "magnetic_order": "none"}, "notes_on_the_results": {"notes": ["By Löwdin's projections, Sn's valence shell holds 1.34 s and 2.26 p electrons, of which the p orbital along the axis of Vzz holds 0.76 electrons, and the two across it 0.75 each on average. These counts move charge from anions to cations, so they compare only between sites with like neighbours, and to about 0.03 electron. In our tests an imbalance of under 0.2 electron followed the gradient poorly. In a few test crystals an s electron was worth about +3.6 mm/s of shift, and a p electron −0.4.", "The remaining notes are on the crystal's structure and ground state.", "In r²SCAN+rVV10, a gap as narrow as this crystal's is often half the real one, or less."]}, "run_times": {"this_property": ["r²SCAN+rVV10 single point with electric field gradients (28 atoms, 75 k-points): 27 s on 16 vCPUs (AMD EPYC).", "r²SCAN+rVV10 single point (28 atoms, 75 k-points): 34 s on 16 vCPUs (AMD EPYC).", "Together these used 16 vCPU-minutes."]}}